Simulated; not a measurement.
{"formula": "Tl2HgPdF6", "space_group": "Fm-3m", "property": "magnetic ordering temperature, exchange couplings and magnons", "method": {"name": "r²SCAN fit to collinear orders' energies, with a classical Monte Carlo", "program": "The DFT code and UppASD 6.0.2", "known_error": "On insulators in our tests, it came within a quarter of the measured ordering temperature for 8 of 17, and was mostly too high."}, "notes": ["The couplings are from the energies of collinear orders, with the relaxed crystal held. 10 runs were made, in cells of up to 40 atoms. The k-meshes have 32 to 64 points. The order's distortion, which is averaged out of the structure, is left out of these runs too. It lowers the calculated order, so the model can understate that order's stability and its ordering temperature.", "The magnons are from linear spin-wave theory without anisotropy.", "The Curie–Weiss temperature is much rougher than an ordering temperature, and can have the wrong sign where couplings compete.", "A coupling's neighbours are the number of such pairs that an atom of its first site has, on average.", "With the same couplings, quantum spins S would have mean-field and Curie–Weiss temperatures (S + 1)/S times as large as these classical ones.", "The values leave out spin–orbit coupling.", "The remaining notes are on the crystal's structure and ground state.", "r²SCAN can choose the wrong magnetic order, or give one to a crystal that really has none."], "caution": "Some of these results are doubtful; see the notes after them.", "values": {"neel_temperature_K": 70, "mean_field_temperature_K": 161, "curie_weiss_temperature_K": -407, "model_keeps_the_order": true, "magnon_bandwidth_meV": 77, "fastest_magnon_speed_km_per_s": 51, "slowest_magnon_speed_km_per_s": 15, "mean_spins_with_what_they_induce_μB": {"Pd": 2.0}, "chief_couplings": [{"pair": "Pd–Pd", "distance_Å": 6.24, "neighbours": 12, "spins": "67% opposed", "J_meV": -9.2}, {"pair": "Pd–Pd", "distance_Å": 8.83, "neighbours": 6, "spins": "parallel", "J_meV": 0.8}]}, "structure": {"cell": {"a": 8.831}, "sites": [["Tl", "8c", 0.25, 0.25, 0.25], ["Hg", "4a", 0, 0, 0], ["Pd", "4b", 0.5, 0.5, 0.5], ["F", "24e", 0.2573, 0, 0]], "relaxed_in": "r²SCAN", "starting_structure": "a calculated one from the Open Quantum Materials Database"}, "ground_state": {"method": "r²SCAN", "program": "dft", "energy_above_hull_meV_per_atom": 37, "magnetic_order": "antiferromagnetic"}, "notes_on_the_results": {"notes": ["They are fitted to E = −Σ J e·e over pairs of unit vectors, so a positive J favours parallel spins. There are 2 couplings, out to 8.8 Å, which take in those of longer bonds. The fit misses the energies by 0.40 meV per spin, where those energies span 74 meV per spin.", "All of one atom's couplings add up to: Pd +41.6 meV. In such a sum each counts as positive where it favours this order. In the model, parallel spins lie 73 meV per spin above this order, with the structure held.", "In the model this order is stable against every small turn, so no spiral, canting or other order lies lower.", "Couplings that oppose this order cancel 47% of those that favour it. The Monte Carlo's figure is sensitive to errors in that share.", "The remaining notes are on the crystal's structure and ground state.", "In its magnetic order, a distortion strains the crystal by up to 0.5%, which is averaged out in the structure that is given.", "Without a U, the gap in r²SCAN of a compound with moments on an open d shell can be several times too narrow."]}, "run_times": {"this_property": ["r²SCAN single point, 4 runs (20 atoms, 64 k-points, spin-polarised): 22 to 38 s each on 4 vCPUs (Intel Xeon), summing to 1.9 min.", "r²SCAN single point, 6 runs (40 atoms, spin-polarised): from 14 s (32 k-points) to 45 s (36 k-points) on 16 vCPUs (Intel Xeon), summing to 2.8 min.", "UppASD, classical Heisenberg Monte Carlo temperature scan with the model's ground state and spin waves (2 spins and 18 couplings per cell, supercells of some thousands of spins): 26 s on 16 vCPUs (AMD EPYC).", "Together these used 59 vCPU-minutes."]}}